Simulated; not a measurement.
{"formula": "Bi2Ir2O7", "space_group": "Fd-3m", "property": "lattice thermal conductivity", "of": {"temperature_K": 300}, "method": {"name": "harmonic phonons by finite displacements in r²SCAN", "program": "Our DFT code for the forces and phonopy 4.13 for the interpolation, with our own scripts for the force constants and sums", "known_error": "In our tests of r²SCAN, 11 of 136 crystals with a measured structure had an imaginary mode, and in 7 crystals whose lowest mode was at 20i to 73i cm⁻¹, VASP's lay within 9 cm⁻¹ of it."}, "notes": ["The electrons are smeared by 0.15 eV, which weakens any anomaly that comes from the Fermi surface.", "In a metal an imaginary mode can depend on the functional: in our test on a compound without moments, one of about 70i cm⁻¹ in r²SCAN was a real 75 in PBEsol.", "The k-points can move a metal's low modes far: in our tests a denser mesh raised one by half in one metal, and made a large imaginary one real in another.", "The vibrations are calculated without spin–orbit coupling, which can shift them with such heavy atoms."], "values": {"conductivity_W_per_m_K": null}, "structure": {"origin_choice": 2, "cell": {"a": 10.334}, "sites": [["Bi", "16c", 0, 0, 0], ["Ir", "16d", 0.5, 0.5, 0.5], ["O", "8a", 0.125, 0.125, 0.125], ["O", "48f", 0.4191, 0.125, 0.125]], "relaxed_in": "r²SCAN", "starting_structure": "a calculated one from the Materials Project"}, "ground_state": {"method": "r²SCAN", "program": "our DFT code", "energy_above_hull_meV_per_atom": 0, "magnetic_order": "none"}, "notes_on_the_results": {"notes": ["No conductivity was calculated, since the Boltzmann equation needs every phonon to be real.", "There are imaginary modes at 1 of the 3 wavevectors that were calculated. The lowest calculated mode is 15i cm⁻¹ at L. It has 99% of its kinetic energy on Bi, and moves the atoms mostly across the wavevector. Bi moves furthest. So the crystal, as calculated, would probably distort at 0 K, unless zero-point motion prevents it. Heat can make such a structure stable, which harmonic phonons can't show."]}, "run_times": {"this_property": ["Our DFT code, r²SCAN single point (22 atoms, 6×6×6 k-mesh): 20 s on 4 vCPUs (AMD EPYC).", "Our DFT code, r²SCAN single point, 28 runs: from 5 s (22 atoms, 8×8×8 k-mesh) to 3.8 min (44 atoms, 256 k-points) on 16 vCPUs (AMD EPYC), summing to 40 min.", "phonopy, phonon spectrum and thermal properties from given force constants (22 atoms): 2 s on 4 vCPUs (Intel Xeon).", "phonopy, phonon density of states from given force constants (22 atoms): 2 s on 4 vCPUs (Intel Xeon).", "Together these used 11 vCPU-hours."]}}